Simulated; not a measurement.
{"formula": "Cu3N", "space_group": "Pm-3m", "property": "relaxed structure and ground state", "method": {"name": "LAK", "program": "VASP 6.6.1", "in_general": "The crystal is relaxed with density functional theory in VASP, a plane-wave PAW code, using LAK, a meta-GGA functional, with spin. DFT starts from a learned potential's guess (PET-MAD or PET-OMat) where that lies near the starting structure, and from the starting structure too where the guess goes far. A few collinear magnetic orders are tried wherever a moment survives, and the relaxation keeps the starting symmetry unless such an order lowers it. All this is at 0 K, for perfectly ordered crystals, without zero-point energy, spin–orbit coupling, a Hubbard U or long-range dispersion forces. VASP gives the energies, forces and stresses, and our own optimiser moves the atoms and the cell, with the stress corrected for the finite cutoff."}, "values": {"volume_Å3_per_atom": 14.36, "density_g_per_cm3": 5.92, "formation_energy_eV_per_atom": 0.176, "band_gap_eV": 0.58, "least_direct_gap_eV": 1.13, "magnetic_order": "none"}, "structure": {"cell": {"a": 3.859}, "sites": [["Cu", "3c", 0, 0.5, 0.5], ["N", "1b", 0.5, 0.5, 0.5]], "relaxed_in": "LAK", "starting_structure": "a measured one from the Crystallography Open Database", "before_relaxation": {"space_group": "Pm-3m", "cell": {"a": 3.814}, "sites": [["Cu", "3c", 0, 0.5, 0.5], ["N", "1b", 0.5, 0.5, 0.5]]}}, "measured": ["Measured at an unlisted temperature: a = 3.814 Å (Zachwieja and Jacobs, Journal of the Less-Common Metals 161, 175, 1990; COD 1536894). The relaxed volume is 3.6% larger."], "notes_on_the_results": {"notes": ["Relaxed Cu₃N: space group Pm-3m, 4 atoms in the primitive cell, 14.36 Å³ per atom, 5.92 g/cm³", "Neighbours: Cu has 2 N at 1.93 Å (180° apart) and 8 Cu at 2.73 Å. N has 6 Cu at 1.93 Å [NCu₆ octahedron].", "Formation energy: 0.176 eV per atom, from fcc Cu (space group Fm-3m) and N₂ molecules.", "Magnetism: no moments survive from a start with parallel spins.", "Band gap (LAK): 0.58 eV, indirect, from R to M. The least direct gap is 1.13 eV, at a point near k = (0.5, 0.5, 0.25). Here k is in the reciprocal axes of the conventional cell."]}, "run_times": {"this_calculation": ["VASP, LAK single point, 2 runs (4 atoms): 25 s (5×5×5 k-mesh, spin-polarised, light settings) and 31 s (500 k-points) on 4 vCPUs (AMD EPYC).", "The learned potential PET-OMat, finite-difference Hessian to precondition DFT's relaxation (4 atoms): 7 s on 4 vCPUs (Intel Xeon).", "VASP, LAK relaxation (4 atoms, 5×5×5 k-mesh, 3 steps): 54 s on 4 vCPUs (AMD EPYC).", "VASP, LAK single point with band energies (4 atoms, 500 k-points, bands at 99 k-points): 89 s on 4 vCPUs (AMD EPYC).", "Together these used 14 vCPU-minutes."]}}